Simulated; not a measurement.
{"formula": "TlScS2", "space_group": "R-3m", "property": "spin–orbit splittings at the band edges", "method": {"name": "r²SCAN with spin–orbit coupling", "program": "dft", "known_error": "In our tests on 11 semiconductors with no atom heavier than tellurium, r²SCAN's split-off energies were typically 5% under the measured ones (in Carrier and Wei, arXiv:cond-mat/0403409), while its gaps are usually too narrow, and its spin splittings have had only one test against measurement (Sakano et al., arXiv:1205.3005)."}, "notes": ["The bands, and so the gap, were made self-consistent with spin–orbit coupling, with no atom moved.", "The crystal has an inversion, which with time reversal keeps every level twofold, so no band's spins are split.", "Coordinates of k are in the reciprocal axes of the conventional cell.", "The remaining notes are on the crystal's structure and ground state.", "With spin–orbit coupling a gap in r²SCAN is usually too narrow, so it needn't be nearer the real one than the gap without."], "caution": "The crystal's structure or ground state is in some doubt; see the notes after the results.", "structure": {"cell": {"a": 3.794, "c": 22.403}, "sites": [["Tl", "3a", 0, 0, 0], ["Sc", "3b", 0, 0, 0.5], ["S", "6c", 0, 0, 0.2296]], "relaxed_in": "r²SCAN", "starting_structure": "a calculated one from the Alexandria database"}, "values": {"r²SCAN_gap_without_the_coupling_eV": 1.07, "r²SCAN_gap_with_the_coupling_eV": 0.94, "valence_top_at": "zone-boundary point k = (0, 0, 1.5)", "conduction_bottom_at": "zone-boundary point k = (0, 0.5, 1)", "valence_spin_splitting_meV": 0, "valence_spin_splitting_coefficient_α_eV_Å": 0, "conduction_spin_splitting_meV": 0, "conduction_spin_splitting_coefficient_α_eV_Å": 0}, "measured": ["Measured on ScTlS2 (P63/mmc): band gap 1.51 eV (optical)."], "ground_state": {"method": "r²SCAN", "program": "dft", "energy_above_hull_meV_per_atom": 0, "magnetic_order": "none"}, "notes_on_the_results": {"notes": ["Without the coupling, neither edge is a threefold level that lies clear of the other bands, so no split-off energy is given.", "The remaining notes are on the crystal's structure and ground state.", "Without spin–orbit coupling, a narrow gap in r²SCAN of a compound of Sb, Te, Hg or Tl can be too wide as well as too narrow."]}, "run_times": {"this_property": ["r²SCAN+SOC single point with band energies (4 atoms, 100 k-points, with a search for the band edges over many further k-points): 5 s on 16 vCPUs (Intel Xeon)."]}}